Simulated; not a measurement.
{"formula": "ZrCo4Ni", "space_group": "F-43m", "property": "Bader charges", "method": {"name": "r²SCAN, with Bader's analysis of the density", "program": "our DFT code", "known_error": "In our tests on over 100 crystals, our DFT code's and VASP's mean charges of an element differed by 0.01 e in the median, and by about 0.3 e at most, in perchlorates, where our DFT code's match a calculation with all the electrons."}, "notes": ["A Bader charge is not an oxidation state: in a salt it's usually smaller, and in an alloy it also counts how the atoms share the space.", "Our own script averages the atoms' charges, and gives any maximum of the density on a bond between two like atoms of a non-metal or metalloid to those atoms.", "Electrons between the atoms, as in an electride, count as an atom's unless the density has a maximum there.", "The remaining notes are on the crystal's structure and ground state.", "r²SCAN puts the magnetic metals Cr, Fe and Co too low in energy beside many of their compounds, so one that has been made can seem unstable, most of all where that element is among its competing phases.", "r²SCAN can give a metal moments that are too large, or that the real one lacks, and can choose the wrong order."], "structure": {"cell": {"a": 6.703}, "sites": [["Zr", "4a", 0, 0, 0], ["Co", "16e", 0.6242, 0.6242, 0.6242], ["Ni", "4c", 0.25, 0.25, 0.25]], "relaxed_in": "r²SCAN", "starting_structure": "a calculated one from the Alexandria database"}, "values": {"mean_charges_e": {"Zr": 1.59, "Co": -0.33, "Ni": -0.25}, "mean_basin_volumes_Å3": {"Zr": 12.7, "Co": 12.3, "Ni": 13.5}}, "ground_state": {"method": "r²SCAN", "program": "our DFT code", "energy_above_hull_meV_per_atom": 93, "magnetic_order": "ferromagnetic"}, "run_times": {"this_property": ["Our DFT code, r²SCAN single point with Bader charges (6 atoms, 11×11×11 k-mesh, spin-polarised): 80 s on 4 vCPUs (Intel Xeon)."]}}